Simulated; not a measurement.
{"formula": "SrBi4Ti4O15", "space_group": "Cmc2_1", "property": "orbital make-up of the electronic states", "method": {"name": "r²SCAN, with Löwdin's projections of the states", "program": "our DFT code", "known_error": "In our tests on 61 crystals, our DFT code and VASP agreed within 0.05 eV on a centre and 1 point on a share nine times in ten, but another choice of orbitals often changes a share by 10 to 60% of itself, and typically moves a centre by 0.1 eV, or by 0.3 for an early metal's d and 0.7 for a metal's p."}, "notes": ["Our DFT code projects the states on free atoms' orbitals, made orthogonal by Löwdin's method, and our own script averages over energy, so counts and shares are approximate.", "A shell's centre is the mean energy of the middle 80% of its filled states, over all its element's atoms, and its marks are the means around their 10% and 90% points. Its count includes its share of the bonds, so a formally empty shell has one too.", "What a shell has below the lowest energy that is counted, as in the 2s bands of N, O and F, is left out, so its count can be short.", "Energies are from the valence-band top, and states are counted down to −12 eV, or −17 for Bi 6s. A shell may have gaps between its marks, so its centre is a mean and needn't be a level. Weight in a distant band can pull a mark far out, and the centre too.", "The shares of the highest filled and the lowest empty state are means over any states that are degenerate with them. Those within 0.3 eV can differ, since a flatter band nearby can outweigh that state.", "The rest of the states lies in shells that aren't named, such as most elements' outer s, or in no orbital, as between the atoms. Most metals' empty p shells aren't projected on, so their neighbours' counts and shares take in part of that weight.", "The empty d shell of Sr is projected on for the shares, and not for the counts.", "The d shell of Sr is wide enough to take in part of the neighbours' states, so its weight in the filled states can be too high.", "These states are calculated without spin–orbit coupling, which would split Bi 6p.", "The remaining notes are on the crystal's structure and ground state.", "With spin–orbit coupling a gap in r²SCAN is usually too narrow, so it needn't be nearer the real one than the gap without."], "caution": "The crystal's structure or ground state is in some doubt; see the notes after the results.", "structure": {"cell": {"a": 40.734, "b": 5.464, "c": 5.511}, "sites": [["Sr", "4a", 0, 0.2446, -0.0098], ["Bi", "8b", 0.1019, 0.2465, 0.0404], ["Bi", "8b", 0.2189, 0.2747, 0.0687], ["Ti", "8b", 0.0478, 0.2504, 0.4886], ["Ti", "8b", 0.1509, 0.2495, 0.4901], ["O", "4a", 0, 0.2964, 0.458], ["O", "8b", 0.0428, 0.0215, 0.728], ["O", "8b", 0.0531, 0.4721, 0.1809], ["O", "8b", 0.0955, 0.1912, 0.441], ["O", "8b", 0.1371, 0.4832, 0.7332], ["O", "8b", 0.1473, 0.0363, 0.1839], ["O", "8b", 0.1934, 0.3081, 0.4766], ["O", "8b", 0.2499, 0.013, 0.2857]], "relaxed_in": "r²SCAN", "starting_structure": "a calculated one from the Materials Project"}, "values": {"filled_shells": {"Bi 6s": {"electrons_per_atom": 1.8, "centre_eV": -8.0, "lower_mark_eV": -9.7, "upper_mark_eV": -0.9}, "Bi 6p": {"electrons_per_atom": 1.3, "centre_eV": -3.52, "lower_mark_eV": -4.9, "upper_mark_eV": -1.2}, "Ti 3d": {"electrons_per_atom": 2.0, "centre_eV": -3.12, "lower_mark_eV": -4.5, "upper_mark_eV": -1.4}, "O 2p": {"electrons_per_atom": 5.0, "centre_eV": -2.35, "lower_mark_eV": -4.4, "upper_mark_eV": -0.7}}, "shares_within_0.3_eV_of_the_valence_band_top_percent": {"O 2p": 84, "Bi 6s": 9, "Bi 6p": 2, "Ti 3d": 2, "the rest": 2}, "shares_within_0.3_eV_of_the_conduction_band_bottom_percent": {"Ti 3d": 87, "O 2p": 9, "Bi 6p": 2, "Sr 4d": 1, "the rest": 1}, "shares_of_the_highest_filled_state_percent": {"O 2p": 89, "Bi 6s": 6, "Ti 3d": 1, "Bi 6p": 1, "the rest": 3}, "shares_of_the_lowest_empty_state_percent": {"Ti 3d": 90, "O 2p": 6, "Bi 6p": 3, "the rest": 1}}, "ground_state": {"method": "r²SCAN", "program": "our DFT code", "energy_above_hull_meV_per_atom": 3, "magnetic_order": "none"}, "notes_on_the_results": {"notes": ["The remaining notes are on the crystal's structure and ground state.", "The ground state's band edges weren't searched for again with spin–orbit coupling, so its gap with that may be too wide.", "Without spin–orbit coupling, a wide gap in r²SCAN of an oxide of Bi is typically within about 10% of the measured edge of absorption."]}, "run_times": {"this_property": ["Our DFT code, r²SCAN single point with density of states, 2 runs (48 atoms, 5×5×5 k-mesh, 10×10×10 k-mesh for the density of states): 12 to 13 min each on 16 vCPUs (AMD EPYC).", "Of these, the runs added for the analysis of the shells (methods run: r²SCAN) used 3.3 vCPU-hours.", "Of these, the runs added for the analysis of the band edges (methods run: r²SCAN) used 3.5 vCPU-hours.", "A calculation may also rest on runs that weren't added for it."]}}